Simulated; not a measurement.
{"formula": "AgCuInGaTe4", "space_group": "I-4", "property": "relaxed structure and formation energy", "method": {"name": "r²SCAN+rVV10", "program": "dft", "known_error": "On compounds with a large volume per atom in our tests, it missed measured formation enthalpies by 0.06 eV per atom and volumes by 1.7% on average. Its competing phases and elements may have used any of our builds. Put on one zero, their energies agreed within 0.13 meV per atom in nine of ten, but about one magnetic run in fifty ended in another state."}, "notes": ["A learned potential took the relaxation's first steps, and DFT finished it. No distortion of lower symmetry was looked for, except any that an order of spins or orbitals brings, so the crystal may be unstable against one.", "The values with spin–orbit coupling rest on a further run, with no atom moved. All the others leave it out.", "The hull is built from a list of measured and predicted phases of these elements, in the same method. Most of those were relaxed by a learned potential and then loosely by DFT, which in a few left the potential's cell as it was.", "In our tests the cohesive energies of 22 transition metals missed by 0.4 eV per atom on average, and a compound carries its elements' errors in proportion.", "Our list of phases has no other structure of this formula, so none was compared.", "The relaxed crystal is itself among the listed phases, one from the Materials Project.", "r²SCAN+rVV10 puts Cu's and Ag's filled d levels too high, so such a compound's gap is typically 0.6 to 1.1 eV too narrow, and can close.", "With spin–orbit coupling a gap in r²SCAN+rVV10 is usually too narrow, so it needn't be nearer the real one than the gap without."], "caution": "Some of these results are doubtful; see the notes after them.", "structure": {"cell": {"a": 6.256, "c": 12.25}, "sites": [["Ag", "2a", 0, 0, 0], ["Cu", "2c", 0, 0.5, 0.25], ["In", "2d", 0, 0.5, 0.75], ["Ga", "2b", 0, 0, 0.5], ["Te", "8g", 0.2241, 0.2581, 0.3744]], "relaxed_in": "r²SCAN+rVV10", "before_relaxation": {"source": "a calculated one from the Materials Project", "space_group": "I-4", "cell": {"a": 6.357, "c": 12.462}, "sites": [["Ag", "2a", 0, 0, 0], ["Cu", "2c", 0, 0.5, 0.25], ["In", "2d", 0, 0.5, 0.75], ["Ga", "2b", 0, 0, 0.5], ["Te", "8g", 0.2242, 0.2587, 0.3748]]}}, "values": {"formation_energy_eV_per_atom": -0.317, "energy_above_hull_meV_per_atom": 5, "cohesive_energy_eV_per_atom": 3.19, "band_gap_eV": 0.58, "gap_is_direct": true, "least_direct_gap_eV": 0.58, "density_g_per_cm3": 6.0, "volume_Å3_per_atom": 29.96, "magnetic_order": "none", "formation_energy_with_spin_orbit_eV_per_atom": -0.31, "band_gap_with_spin_orbit_eV": 0.4, "least_direct_gap_with_spin_orbit_eV": 0.4, "dimensions_of_bonding": 3, "is_polar": false, "nearest_neighbours_Å": {"Cu–Te": 2.57, "Ga–Te": 2.63, "Ag–Te": 2.76, "In–Te": 2.81}, "neighbours": {"Ag": "4 Te at 2.76 Å [AgTe₄ tetrahedron]", "Cu": "4 Te at 2.57 Å [CuTe₄ tetrahedron]", "In": "4 Te at 2.81 Å [InTe₄ tetrahedron, angles 107 to 114°]", "Ga": "4 Te at 2.63 Å [GaTe₄ tetrahedron]", "Te": "1 Cu at 2.57 Å, 1 Ga at 2.63 Å, 1 Ag at 2.76 Å and 1 In at 2.81 Å"}, "lowest_mixture_of_other_formulas": [{"formula": "AgInTe2", "space_group": "I-42d", "share_of_atoms": 0.5, "formation_energy_eV_per_atom": -0.325, "structure_is_from": "the Materials Project"}, {"formula": "CuGaTe2", "space_group": "I-42d", "share_of_atoms": 0.5, "formation_energy_eV_per_atom": -0.32, "structure_is_from": "the Materials Project"}], "energy_above_that_mixture_meV_per_atom": 5}, "notes_on_the_results": {"notes": ["With a gap as narrow as this crystal's, r²SCAN+rVV10 can put the wrong valley lowest, as it does in Ge.", "Through its 4 Te, Ag shares corners with 4 Cu, 4 In and 4 Ga. Through its 4 Te, Cu shares corners with 4 Ag, 4 In and 4 Ga. Through its 4 Te, In shares corners with 4 Ag, 4 Cu and 4 Ga. Through its 4 Te, Ga shares corners with 4 Ag, 4 Cu and 4 In.", "The formation energy is relative to fcc Ag, fcc Cu, fcc In, α-Ga and trigonal Te.", "No moments survive from a start with parallel spins.", "The band gap is direct, at Γ."]}, "run_times": {"relaxation_and_ground_state": ["r²SCAN+rVV10 single point, 4 runs (8 atoms): from 11 s (144 k-points) to 18 s (36 k-points, spin-polarised) on 4 vCPUs, summing to 54 s.", "r²SCAN+rVV10 relaxation (8 atoms, 75 k-points, 6 steps): 20 s on 4 vCPUs (Intel Xeon 6975P-C).", "r²SCAN+rVV10 single point with band energies, 2 runs (8 atoms, 5×5×5 k-mesh): 9 s (bands at 3 k-points) and 32 s (bands at 80 k-points) on 4 vCPUs.", "r²SCAN+rVV10+SOC single point with band energies (8 atoms, 4×4×4 k-mesh, bands at 9 k-points): 61 s on 4 vCPUs (Intel Xeon Platinum 8488C).", "r²SCAN+rVV10+SOC single point with band energies (8 atoms, 4×4×4 k-mesh, with a search for the band edges over many further k-points): 4 s on one H100 GPU.", "Together these used 12 vCPU-minutes and 4 s of an H100."]}}